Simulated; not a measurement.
{"formula": "Sc2Rh5AuB2", "space_group": "P4/mbm", "property": "Mössbauer parameters", "of": {"nucleus": "197Au"}, "method": {"name": "r²SCAN", "program": "dft", "known_error": "Those of linear gold(I) were 11 to 38% too small, and those of square-planar gold(III) up to 1.9 mm/s off, most of all where the measured one is near zero."}, "notes": ["Spin–orbit coupling is left out, which can move the gradients at and beside Au. In our tests it moved some heavy elements' by next to nothing, and Bi's in Bi₂Se₃ by over half.", "The line was fitted to shifts from −1.47 to +2.45 mm/s, so one outside that range may be further off."], "structure": {"cell": {"a": 9.365, "c": 3.125}, "sites": [["Sc", "4g", 0.1756, 0.6756, 0], ["Rh", "2c", 0, 0.5, 0.5], ["Rh", "8j", 0.0721, 0.2246, 0.5], ["Au", "2a", 0, 0, 0], ["B", "4g", 0.3757, 0.8757, 0]], "relaxed_in": "r²SCAN", "starting_structure": "a calculated one from the Alexandria database"}, "values": {"sites": {"Au": {"isomer_shift_mm_per_s": null, "quadrupole_splitting_mm_per_s": 0.4, "Vzz_1e21_V_per_m2": 3.82, "asymmetry": 0, "Vzz_axis": "along c"}}}, "ground_state": {"method": "r²SCAN", "program": "dft", "energy_above_hull_meV_per_atom": 24, "magnetic_order": "none"}, "notes_on_the_results": {"notes": ["The parameters are for atoms at rest. Velocities are for the γ ray of 77.3 keV. The splitting has the sign of eQVzz, for the ground level's tabulated quadrupole moment Q of +547 mb (Stone, IAEA, INDC(NDS)-0833, 2021).", "At Au the isomer shift comes out as +2.88 mm/s.", "By Löwdin's projections in the DFT code, Au's d orbitals hold 9.62 electrons, and dxy + dx²−y² − (dxz + dyz)/2 − dz² is 0.00, with z along the axis of Vzz. These counts move charge from anions to cations, so they compare only between sites with like neighbours, and to about 0.03 electron. A positive imbalance makes Vzz more positive, but uneven p orbitals, which aren't counted, often outweigh it.", "The isomer shift is against a source in Pt, from the density at the nucleus by a straight line that is fitted to the measured shifts of 12 sites. It misses those by nearly a fifth of their range, so the shift isn't given as a value."]}, "run_times": {"this_property": ["r²SCAN single point with electric field gradients (20 atoms, 700 k-points): 2.2 min on 4 vCPUs (Intel Xeon).", "r²SCAN single point with electric field gradients on a coarser k-mesh as a check (20 atoms, 324 k-points): 68 s on 4 vCPUs (Intel Xeon).", "r²SCAN single point (20 atoms, 324 k-points): 24 s on 16 vCPUs (Intel Xeon).", "Together these used 20 vCPU-minutes."]}}